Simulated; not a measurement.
{"formula": "RbKAl2Br8", "space_group": "R-3", "property": "spin–orbit splittings at the band edges", "method": {"name": "r²SCAN with spin–orbit coupling", "program": "dft", "known_error": "In our tests on 11 semiconductors with no atom heavier than tellurium, r²SCAN's split-off energies were typically 5% under the measured ones (in Carrier and Wei, arXiv:cond-mat/0403409), while its gaps are usually too narrow, and its spin splittings have had only one test against measurement (Sakano et al., arXiv:1205.3005)."}, "notes": ["The bands, and so the gap, were made self-consistent with spin–orbit coupling, with no atom moved.", "The crystal has an inversion, which with time reversal keeps every level twofold, so no band's spins are split.", "The remaining notes are on the crystal's structure and ground state.", "The gap of a halide in r²SCAN+rVV10 is typically 25 to 35% too narrow, by our tests."], "values": {"r²SCAN_gap_without_the_coupling_eV": 5.1, "r²SCAN_gap_with_the_coupling_eV": 4.99, "valence_top_at": "Γ", "conduction_bottom_at": "Γ", "valence_spin_splitting_meV": 0, "valence_spin_splitting_coefficient_α_eV_Å": 0, "conduction_spin_splitting_meV": 0, "conduction_spin_splitting_coefficient_α_eV_Å": 0}, "structure": {"cell": {"a": 6.985, "c": 28.955}, "sites": [["Rb", "3a", 0, 0, 0], ["K", "3b", 0, 0, 0.5], ["Al", "6c", 0, 0, 0.2575], ["Br", "6c", 0, 0, 0.3369], ["Br", "18f", -0.0032, 0.3866, 0.4357]], "relaxed_in": "r²SCAN+rVV10", "starting_structure": "a calculated one from the Alexandria database"}, "ground_state": {"method": "r²SCAN+rVV10", "program": "dft", "energy_above_hull_meV_per_atom": 8, "magnetic_order": "none"}, "notes_on_the_results": {"notes": ["Without the coupling, neither edge is a threefold level that lies clear of the other bands, so no split-off energy is given."]}, "run_times": {"this_property": ["r²SCAN single point, 2 runs (12 atoms): 9 s (108 k-points) and 10 s (25 k-points) on 4 vCPUs.", "r²SCAN single point with band energies (12 atoms, 25 k-points, bands at 50 k-points): 7 s on 16 vCPUs (Intel Xeon).", "r²SCAN single point with band energies (12 atoms, 25 k-points, bands at 25 k-points): 19 s on 4 vCPUs (Intel Xeon).", "r²SCAN+SOC single point with band energies (12 atoms, 25 k-points, with a search for the band edges over many further k-points): 7 s on 16 vCPUs (AMD EPYC).", "Together these used 6.3 vCPU-minutes."]}}